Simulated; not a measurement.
{"formula": "In3AlAs4", "space_group": "P-43m", "property": "point defect", "of": {"defect": "As on In's site"}, "method": {"name": "r²SCAN+rVV10 supercell at one k-point, searched from several starting structures in PBEsol, corrected for its size, and set against HSE06's band edges, with the energies of the states that are stable or nearly so from a larger supercell of 96 atoms", "program": "VASP 6.6.1, with our DFT code for the band edges and the permittivity, and pydefect 0.10.1 for the correction", "known_error": "This sort of defect wasn't checked systematically, but donors' levels deeper than 0.1 eV were 0.4 eV from measured ones on average, and anion vacancies' 0.6 eV; formation energies were 0.5 eV off for Schottky and Frenkel pairs, nearly all in halides, and a like calculation of neutral oxygen vacancies was 0.8 eV off; those tests had no larger supercell."}, "notes": ["Charges from +2 to −2 were calculated, in a supercell of 48 atoms whose images lie 10.3 Å apart. There, at one mean-value k-point, away from Γ, VASP relaxed 17 defect structures with PBEsol, and then, with r²SCAN+rVV10, the best at each charge that the defect held. A relaxation stops, often at its first step in the second functional, once it is predicted to gain under 4 meV more in the first or 8 meV in the second, and that gain is counted. One that runs out of steps may have up to 50 meV left. The size correction (after Kumagai and Oba) uses a static permittivity of 13.6.", "Only the nearest neighbours are listed, so longer bonds may be left out."], "caution": "Some of these results are doubtful; see the notes after them.", "structure": {"cell": {"a": 5.972}, "sites": [["In", "3c", 0, 0.5, 0.5], ["Al", "1a", 0, 0, 0], ["As", "4e", 0.2391, 0.2391, 0.2391]], "relaxed_in": "r²SCAN+rVV10", "starting_structure": "an ordered model of a disordered alloy, made by putting other elements into a structure from the Materials Project or the Crystallography Open Database and relaxing it with the learned potential PET-OMat"}, "values": {"host_band_gap_eV": 1.03, "stable_charges": [2, 1, 0], "transition_levels": [{"charges": "+2/+1", "above_valence_band_eV": 0.34, "below_conduction_band_eV": 0.69}, {"charges": "+1/0", "above_valence_band_eV": 0.74, "below_conduction_band_eV": 0.29}], "formation_energy_with_fermi_level_at_valence_band_top_eV": {"+2": 0.4, "+1": 0.74, "0": 1.48, "-1": 3.2}, "formation_energy_with_fermi_level_in_mid_gap_eV": 1.26, "growth_for_these_energies": {"favours_the_defect": "most", "chemical_potentials_from_elements_at_0_K_eV": {"As": 0.0, "In": -0.72}, "in_equilibrium_with": ["the phases into which the crystal would decompose, in its place", "elemental As", "solid InAlAs₂ from Alexandria"]}, "opposite_growth": {"chemical_potentials_from_elements_at_0_K_eV": {"As": -0.72, "In": 0.0}, "in_equilibrium_with": ["the phases into which the crystal would decompose, in its place", "elemental In", "solid InAlAs₂ from Alexandria"], "adds_to_formation_energy_eV": 1.44}, "unpaired_electrons": {"+2": 0, "+1": 1, "0": 0}, "capture_of_a_carrier": {"charge_before": 2, "captures": "electron", "zero_phonon_line_eV": 0.69, "relaxation_energy_eV": 0.18, "mean_phonon_energy_meV": 24, "huang_rhys_factor": 7.6, "classical_barrier_to_nonradiative_capture_eV": 0.36, "emission_peak_if_radiative_eV": 0.51, "emission_width_at_300_K_eV": 0.23}}, "ground_state": {"method": "r²SCAN+rVV10", "program": "our DFT code", "energy_above_hull_meV_per_atom": 8, "magnetic_order": "none"}, "notes_on_the_results": {"notes": ["Aligned by the mean electrostatic potential, HSE06's valence-band top lies 0.16 eV below r²SCAN+rVV10's, and its conduction-band bottom 0.13 eV above r²SCAN+rVV10's, whose gap is 0.74 eV with the supercell's settings. Unless it is said below, a deep level stays put while those edges move, so its depth changes by that edge's shift.", "With r²SCAN+rVV10, VASP also relaxed the states that are stable or nearly so in a larger supercell, of 96 atoms whose images lie 14.6 Å apart, and corrected them likewise. That changed their energies by +0.06 eV at +2, +0.02 eV at +1 and +0.01 eV at 0. The results include those changes, while the structures, the relaxation that follows a capture and any other state's energy are the first cell's. Counting from the valence-band top, the first cell alone gave (+2/+1) at 0.39 eV; (+1/0) at 0.74 eV.", "At a charge of +2, it has 4 As at 2.49 Å, where In had 4 As at 2.63 Å. At a charge of +1, with one unpaired electron and 77% of the atoms' spin on five As, it has 4 As at 2.55 Å, where In had 4 As at 2.63 Å. At a charge of 0, it has 4 As at 2.60 Å, where In had 4 As at 2.63 Å.", "These energies put the crystal 8 meV per atom above its competing phases of other formulas, which is within the functional's error, so it is taken as level with them, which narrows the chemical potentials' range or fixes them.", "At a charge of +2 the defect can capture an electron from the conduction-band bottom, which frees 0.69 eV. The atoms then move, by 2.1 amu^½ Å in mass-weighted distance, and give 0.18 eV to phonons, so the emission peaks at 0.51 eV. Of that relaxation, 0.03 eV is the correction for the cell's size, mostly for the ions' polarisation beyond it. The motion and its forces are only those within the cell. By the forces that set off that motion, the phonons' mean energy is 24 meV, and so the Huang–Rhys factor is 7.6. That makes the band 0.15 eV wide at half its height in the cold, and 0.23 eV at 300 K. The two states' parabolas cross 0.36 eV up, which is the classical barrier to capture without light. Any error in HSE06's gap passes into these energies. Stiff modes rule the phonons' mean energy, so the Huang–Rhys factor is a lower bound. In our tests in GaN, this method's emission peaks were 0.15 to 0.9 eV too low.", "With the Fermi level at the valence-band top, the formation energy is 4.91 eV at a charge of −2. By these runs that charge is never stable, and in a larger cell the defect may not keep it.", "The remaining notes are on the crystal's structure and ground state.", "At its size, the gap in r²SCAN+rVV10 is typically 20 to 40% too narrow, by our tests, and can be under half the real one."]}, "run_times": {"this_property": ["Our DFT code, r²SCAN single point, 2 runs (8 atoms): 5 s (54 k-points) and 7 s (256 k-points) on 4 vCPUs (AMD EPYC).", "Our DFT code, r²SCAN single point with band energies, 3 runs (8 atoms): from 3 s (5×5×5 k-mesh, bands at 4 k-points) to 12 s (108 k-points, bands at 51 k-points) on 4 vCPUs (AMD EPYC), summing to 20 s.", "Our DFT code, HSE06 single point (8 atoms, 5×5×5 k-mesh): 27 s on 16 vCPUs (AMD EPYC).", "Our DFT code, r²SCAN DFPT Γ-point phonons, permittivity and Born charges with their ground state (8 atoms, 256 k-points, 256-point k-mesh for the density and further k-points of its own for the field's response): 51 s on 16 vCPUs (AMD EPYC).", "pydefect, finite-size charge corrections, 19 runs: 1 to 2 s each on 4 vCPUs (AMD EPYC), summing to 37 s.", "Its runs, timed or not, include those on the perfect crystal, and any on an element, but not those behind its hull of competing phases."]}}